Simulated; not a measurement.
{"formula": "CoAuGe2", "space_group": "R-3m", "property": "magnetic moments under pressure", "method": {"name": "r²SCAN, from cells of slightly less and more volume with the shape and atoms relaxed, at 0 K", "program": "dft", "known_error": "In our tests of r²SCAN on three strongly magnetic metals, the net moment's fall with pressure was within 12% of the measured one in two of them, but three times too small in YFe₂, and in 29 crystals whose d ln m/d ln V was 1 or more, another meta-GGA found no magnetic order in half, and typically differed by a factor of two in the rest."}, "notes": ["The values leave out spin–orbit coupling.", "The remaining notes are on the crystal's structure and ground state.", "r²SCAN puts the magnetic metals Cr, Fe and Co too low in energy beside many of their compounds, so one that has been made can seem unstable, most of all where that element is among its competing phases.", "r²SCAN can give a metal moments that are too large, or that the real one lacks, and can choose the wrong order."], "structure": {"cell": {"a": 2.974, "c": 25.179}, "sites": [["Co", "3a", 0, 0, 0], ["Au", "3b", 0, 0, 0.5], ["Ge", "6c", 0, 0, 0.4008]], "relaxed_in": "r²SCAN", "starting_structure": "a calculated one from the Alexandria database"}, "values": {"log_moment_slope_with_log_volume": 1.59, "hydrostatic_bulk_modulus_GPa": 108}, "ground_state": {"method": "r²SCAN", "program": "dft", "energy_above_hull_meV_per_atom": 144, "magnetic_order": "antiferromagnetic"}, "notes_on_the_results": {"notes": ["With 2% less and more volume (steps of 0.02 in ln V), and the shape and atoms relaxed, in the same magnetic order, the pressure changes by +2.27 and −2.04 GPa, which is a bulk modulus of 108 GPa. Each 1% of volume changes a by 0.44% and c by 0.12%.", "The integral of the spin density's size, which is 0.31 μB per atom, changes by −3.16% when squeezed and by +3.22% when stretched, so d ln m/d ln V is 1.59."]}, "run_times": {"this_property": ["r²SCAN relaxation in a fixed cell, 5 runs (8 atoms, 784 k-points, spin-polarised): from 9 s (2 steps) to 26 s (3 steps) on 16 vCPUs, summing to 90 s."]}}